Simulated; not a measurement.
{"formula": "LaMgPt4Al2", "space_group": "R-3m", "property": "plasma frequency and Fermi velocity", "method": {"name": "r²SCAN", "program": "The DFT code and BoltzTraP2 26.3.1", "known_error": "In our tests on 28 metals, its plasma frequencies missed the measured ones by 13% in the median and were mostly too high, most of all in the magnets Fe and FeSn, at 1.7 and 2.6 times the measured."}, "notes": ["BoltzTraP2 interpolated the bands from 144 irreducible k-points. The sums over the Fermi surface are at 300 K, without spin–orbit coupling. The plasma frequency is Drude's, unscreened. All electrons are taken to have one mean free path λ, which isn't calculated. Correlations that make electrons heavier are left out."], "structure": {"cell": {"a": 4.29, "c": 26.902}, "sites": [["La", "3a", 0, 0, 0], ["Mg", "3b", 0, 0, 0.5], ["Pt", "6c", 0, 0, 0.1331], ["Pt", "6c", 0, 0, 0.4046], ["Al", "6c", 0, 0, 0.2354]], "relaxed_in": "r²SCAN", "starting_structure": "a calculated one from the Alexandria database"}, "values": {"plasma_frequency_eV": 4.81, "rms_fermi_velocity_1e5_m_per_s": 6.45, "resistivity_times_mean_free_path_1e-16_ohm_m2": 15.0, "lowest_plasma_frequency_eV": 3.62, "highest_plasma_frequency_eV": 5.31, "resistivity_times_mean_free_path_along_best_axis_1e-16_ohm_m2": 12.8, "resistivity_times_mean_free_path_along_worst_axis_1e-16_ohm_m2": 22.9}, "ground_state": {"method": "r²SCAN", "program": "dft", "energy_above_hull_meV_per_atom": 34, "magnetic_order": "none"}, "notes_on_the_results": {"notes": ["The plasma frequency is 5.31 eV in the ab plane and 3.62 along c, with a root mean square of 4.81. On their own k-mesh, these sums have 0.38 states per eV and atom at the Fermi level.", "The resistivity times λ is 12.8 × 10⁻¹⁶ Ω m² in the ab plane and 22.9 along c, with a harmonic mean of 15.0."]}, "run_times": {"this_property": ["r²SCAN single point with band energies, 2 runs (8 atoms, 392 k-points): 16 s (bands at 66 k-points) and 26 s (bands at 144 k-points) on 4 vCPUs.", "r²SCAN single point with band energies (8 atoms, 392 k-points, bands at 320 k-points): 14 s on 16 vCPUs (AMD EPYC).", "BoltzTraP2, band interpolation and Boltzmann transport, 2 runs (8 atoms, 4 bands): 8 s (66 irreducible k-points) and 10 s (144 irreducible k-points) on 4 vCPUs (AMD EPYC).", "Together these used 7.7 vCPU-minutes."]}}